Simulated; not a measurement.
{"formula": "C8H11N3O3S", "space_group": "P-1", "property": "electric field gradients and quadrupole couplings", "method": {"name": "r²SCAN+rVV10", "program": "dft", "known_error": "In our tests on 74 crystals, 83 quadrupole couplings of various elements lay typically 10% from the measured ones, and within 25% four times in five, though small ones can be far off."}, "notes": ["The gradients are for atoms at rest. Vzz is the tensor's principal value of largest size. A coupling is the size of eQVzz/h, for the isotope's tabulated quadrupole moment Q (Stone, IAEA, INDC(NDS)-0833, 2021). A site's number counts its element's sites in the structure's order.", "Our tests had no ²H, and no ¹⁴N in a molecule. Where water or a CH₃, NH₃ or NH₄ group turns, a measured coupling is an average, and can be far smaller.", "The remaining notes are on the crystal's structure and ground state.", "In a crystal of molecules, the gap in r²SCAN+rVV10 was typically 35 to 45% narrower than by G₀W₀ in our tests."], "caution": "Some of these results are doubtful; see the notes after them.", "structure": {"cell": {"a": 7.654, "b": 7.914, "c": 9.082, "alpha": 77.35, "beta": 96.24, "gamma": 111.14}, "sites": [["C", "2i", -0.0053, -0.0088, 0.2065], ["C", "2i", 0.0721, 0.7318, 0.1867], ["C", "2i", 0.131, 0.9089, 0.2189], ["C", "2i", 0.1871, 0.1015, 0.8389], ["C", "2i", 0.2281, 0.2744, 0.8734], ["C", "2i", 0.2723, 0.0911, 0.4757], ["C", "2i", 0.3333, 0.0251, 0.2351], ["C", "2i", 0.4291, 0.7388, 0.6505], ["H", "2i", 0.0341, 0.1299, 0.2279], ["H", "2i", 0.1547, -0.0386, 0.4849], ["H", "2i", 0.2107, 0.5591, 0.9639], ["H", "2i", 0.2207, 0.2061, 0.4614], ["H", "2i", 0.2957, 0.0411, 0.851], ["H", "2i", 0.3408, 0.7497, 0.7312], ["H", "2i", 0.3668, 0.3501, 0.9142], ["H", "2i", 0.3583, 0.0895, 0.5795], ["H", "2i", 0.3861, 0.7659, -0.0078], ["H", "2i", 0.3639, 0.7501, 0.5379], ["H", "2i", 0.4468, 0.6041, 0.6806], ["O", "2i", 0.1058, 0.4091, 0.2376], ["O", "2i", 0.3778, 0.6719, 0.3035], ["O", "2i", 0.4379, 0.043, 0.1333], ["N", "2i", 0.1012, 0.3566, 0.8592], ["N", "2i", 0.3026, 0.6344, 0.0373], ["N", "2i", 0.3883, 0.1152, 0.3506], ["S", "2i", 0.2242, 0.6002, 0.202]], "relaxed_in": "r²SCAN+rVV10", "starting_structure": "a measured one from the Crystallography Open Database"}, "values": {"sites": {"C1": {"Vzz_1e21_V_per_m2": 3.84, "asymmetry": 0.24}, "C2": {"Vzz_1e21_V_per_m2": 1.54, "asymmetry": 0.84}, "C3": {"Vzz_1e21_V_per_m2": 2.29, "asymmetry": 0.39}, "C4": {"Vzz_1e21_V_per_m2": 3.54, "asymmetry": 0.08}, "C5": {"Vzz_1e21_V_per_m2": 3.29, "asymmetry": 0.73}, "C6": {"Vzz_1e21_V_per_m2": 3.38, "asymmetry": 0.08}, "C7": {"Vzz_1e21_V_per_m2": 2.82, "asymmetry": 0.36}, "C8": {"Vzz_1e21_V_per_m2": 3.42, "asymmetry": 0.16}, "H1": {"Vzz_1e21_V_per_m2": 2.67, "asymmetry": 0.05, "isotope": "2H", "quadrupole_coupling_size_MHz": 0.184, "highest_NQR_line_MHz": 0.141}, "H2": {"Vzz_1e21_V_per_m2": 2.79, "asymmetry": 0.08, "isotope": "2H", "quadrupole_coupling_size_MHz": 0.193, "highest_NQR_line_MHz": 0.148}, "H3": {"Vzz_1e21_V_per_m2": 2.82, "asymmetry": 0.2, "isotope": "2H", "quadrupole_coupling_size_MHz": 0.195, "highest_NQR_line_MHz": 0.156}, "H4": {"Vzz_1e21_V_per_m2": 2.66, "asymmetry": 0.07, "isotope": "2H", "quadrupole_coupling_size_MHz": 0.184, "highest_NQR_line_MHz": 0.141}, "H5": {"Vzz_1e21_V_per_m2": 2.75, "asymmetry": 0.05, "isotope": "2H", "quadrupole_coupling_size_MHz": 0.19, "highest_NQR_line_MHz": 0.145}, "H6": {"Vzz_1e21_V_per_m2": 2.84, "asymmetry": 0.05, "isotope": "2H", "quadrupole_coupling_size_MHz": 0.196, "highest_NQR_line_MHz": 0.149}, "H7": {"Vzz_1e21_V_per_m2": 2.74, "asymmetry": 0.07, "isotope": "2H", "quadrupole_coupling_size_MHz": 0.189, "highest_NQR_line_MHz": 0.145}, "H8": {"Vzz_1e21_V_per_m2": 2.71, "asymmetry": 0.09, "isotope": "2H", "quadrupole_coupling_size_MHz": 0.187, "highest_NQR_line_MHz": 0.144}, "H9": {"Vzz_1e21_V_per_m2": 3.08, "asymmetry": 0.15, "isotope": "2H", "quadrupole_coupling_size_MHz": 0.213, "highest_NQR_line_MHz": 0.168}, "H10": {"Vzz_1e21_V_per_m2": 2.74, "asymmetry": 0.08, "isotope": "2H", "quadrupole_coupling_size_MHz": 0.189, "highest_NQR_line_MHz": 0.146}, "H11": {"Vzz_1e21_V_per_m2": 2.69, "asymmetry": 0.07, "isotope": "2H", "quadrupole_coupling_size_MHz": 0.186, "highest_NQR_line_MHz": 0.143}, "O1": {"Vzz_1e21_V_per_m2": 11.9, "asymmetry": 0.08, "isotope": "17O", "quadrupole_coupling_size_MHz": 7.39, "highest_NQR_line_MHz": 2.21}, "O2": {"Vzz_1e21_V_per_m2": 11.5, "asymmetry": 0.1, "isotope": "17O", "quadrupole_coupling_size_MHz": 7.15, "highest_NQR_line_MHz": 2.14}, "O3": {"Vzz_1e21_V_per_m2": -13.6, "asymmetry": 0.51, "isotope": "17O", "quadrupole_coupling_size_MHz": 8.43, "highest_NQR_line_MHz": 2.42}, "N1": {"Vzz_1e21_V_per_m2": -9.4, "asymmetry": 0.25, "Vzz_axis": "at 61° to its shortest bond (to C)", "isotope": "14N", "quadrupole_coupling_size_MHz": 4.65, "highest_NQR_line_MHz": 3.78}, "N2": {"Vzz_1e21_V_per_m2": -8.35, "asymmetry": 0.51, "Vzz_axis": "at 76° to the line to its nearest atom, an H", "isotope": "14N", "quadrupole_coupling_size_MHz": 4.13, "highest_NQR_line_MHz": 3.62}, "N3": {"Vzz_1e21_V_per_m2": -8.14, "asymmetry": 0.02, "Vzz_axis": "at 88° to its shortest bond (to C)", "isotope": "14N", "quadrupole_coupling_size_MHz": 4.02, "highest_NQR_line_MHz": 3.04}, "S": {"Vzz_1e21_V_per_m2": 2.58, "asymmetry": 0.45, "isotope": "33S", "quadrupole_coupling_size_MHz": 4.34, "highest_NQR_line_MHz": 2.24}}}, "ground_state": {"method": "r²SCAN+rVV10", "program": "dft", "energy_above_hull_meV_per_atom": 235, "magnetic_order": "none"}, "notes_on_the_results": {"notes": ["By Löwdin's projections, N1's p orbital along the axis of Vzz holds 1.59 electrons, and the two across it 1.15 each on average; N2's p orbital along the axis of Vzz holds 1.77 electrons, and the two across it 1.31 each on average; N3's p orbital along the axis of Vzz holds 1.56 electrons, and the two across it 1.18 each on average. These counts move charge from anions to cations, so they compare only between sites with like neighbours, and to about 0.03 electron. In our tests such counts followed large changes of a gradient, but not always those of about 10%.", "Where the asymmetry is near 1, Vzz's sign and axis say little.", "The remaining notes are on the crystal's structure and ground state.", "The crystal's relaxation moved far from the starting structure.", "Its volume ends 10% smaller than in the measured structure from which it began. The calculation leaves out thermal and zero-point expansion."]}, "run_times": {"this_property": ["r²SCAN+rVV10 single point with electric field gradients (52 atoms, 80 k-points): 42 s on 16 vCPUs (Intel Xeon).", "r²SCAN+rVV10 single point (52 atoms, 80 k-points): 56 s on 16 vCPUs (Intel Xeon).", "Together these used 26 vCPU-minutes."]}}